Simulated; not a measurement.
{"formula": "Ba2TmCu3O6", "space_group": "P4/mmm", "property": "surface energy and band edges", "of": {"face": "(1 0 2)", "terminations": ["O, with Cu (out of CuO) at 0.13 Å, O at 0.22 Å and Ba at 0.62 Å beneath it as cut", "O (out of CuO), with Tm at 0.75 Å beneath it as cut"]}, "method": {"name": "r²SCAN on a slab", "program": "our DFT code", "known_error": "Magnets with a gap are untested, and on ten faces of other crystals ionisation energies were on average 0.8 eV too low in r²SCAN and 0.4 eV off in HSE06, and up to 1.7 and 1.1 too low."}, "notes": ["The slab was started in the crystal's magnetic order, and no other was tried at the face.", "The band edges given are the crystal's own.", "The surface stress is rough: in our test on one face of a metal, it went from 0.8 to 1.9 N/m with the mesh and the thickness.", "The moments are sizes, for each element's outermost atoms, however deep those lie. Each is within a sphere whose radius is about 0.4 of its atom's shortest bond, so a change in that bond at the face changes the value by that alone.", "The cut isn't flat, but goes round some atoms.", "The cut breaks 14.8 Ba–O (2.76 to 2.94 Å), 3.7 Cu–O (1.92 Å) and 3.7 Tm–O (2.37 Å) bonds per nm², besides 3.7 Cu–O (2.58 Å) contacts, for the two new faces together.", "The slab's two sides differ, so its energy and stress are their means, and any pair of numbers is in the order of the terminations.", "The slab's atoms weren't shaken in DFT, so any distortion that orders the orbitals at the face may have been missed. In our tests with a U on six faces whose ions have a choice of orbitals, shaking lowered two surface energies, by 12 and 23%.", "The band edges leave out the 4f levels of Tm, which may really lie in the gap and set the ionisation energy or the affinity.", "The slab is bare and stoichiometric. A learned potential (PET-OMat) chose its cut and starting positions, from which r²SCAN relaxed it, with its middle held. A reconstruction may have been missed.", "The remaining notes are on the crystal's structure and ground state.", "Tm is calculated as trivalent, with its 4f electrons held in the core, so their moment and levels are left out. Its PAW file is pslibrary's, regenerated with an added f projector that was set by agreement with VASP.", "Tm's empty 4f level may really lie below the conduction band, and narrow the gap.", "r²SCAN can choose the wrong magnetic order, or give one to a crystal that really has none."], "caution": "Some of these results are doubtful; see the notes after them.", "values": {"mean_surface_energy_J_per_m2": 1.08, "ionisation_energy_eV": [4.04, 4.52], "electron_affinity_eV": [3.83, 4.3], "work_function_eV": [3.9, 4.38], "mean_tensile_surface_stress_averaged_over_directions_N_per_m": 0.5, "outer_atoms_move_out_from_slab_middle_A": [{"O": -0.57}, {"O": -0.11}], "moment_within_spheres_of_topmost_atoms_μB": [{"Cu": 0.2}, {"Cu": 0.45}], "their_moment_within_spheres_in_the_crystal_μB": [{"Cu": 0.5}, {"Cu": 0.5}]}, "structure": {"cell": {"a": 3.826, "c": 11.885}, "sites": [["Ba", "2g", 0, 0, 0.3048], ["Tm", "1a", 0, 0, 0], ["Cu", "1d", 0.5, 0.5, 0.5], ["Cu", "2h", 0.5, 0.5, 0.1313], ["O", "2h", 0.5, 0.5, 0.3487], ["O", "4i", 0, 0.5, 0.1171]], "relaxed_in": "r²SCAN", "starting_structure": "a calculated one from the Open Quantum Materials Database", "slab": {"atoms": 144, "thickness_A": 19.3, "surface_cell": {"a": 7.65, "b": 14.14, "gamma": 90.0}}}, "ground_state": {"method": "r²SCAN", "program": "our DFT code", "energy_above_hull_meV_per_atom": 0, "magnetic_order_without_4f_moments": "antiferromagnetic"}, "notes_on_the_results": {"notes": ["The slab has no gap. That may be because its faces have states of their own or charge passes between them, but also because its d or f electrons have filled other orbitals than in the crystal, so all its values are doubtful.", "A calculation of the band edges in HSE06 failed.", "Another cut of this face gives 1.19 J/m².", "The remaining notes are on the crystal's structure and ground state.", "Without a U, the gap in r²SCAN of a compound with moments on an open d shell can be several times too narrow."]}, "run_times": {"this_property": ["The learned potential PET-OMat, first guess at the structure, which DFT may not use (24 atoms): 11 s on 4 vCPUs (AMD EPYC).", "The learned potential PET-OMat, screening and relaxations of candidate slabs, 5 runs: from 83 s (at most 96 atoms, 1 face) to 7.9 min (at most 193 atoms, 4 faces) on 16 vCPUs (AMD EPYC), summing to 19 min.", "Our DFT code, r²SCAN relaxation in a fixed cell, 11 runs (spin-polarised, cell with vacuum): from 3.2 min (72 atoms, 15 k-points, 5 steps) to 22 min (120 atoms, 15 k-points, 9 steps) on 16 vCPUs, summing to 2.3 h.", "Our DFT code, r²SCAN relaxation in a fixed cell (144 atoms, 15 k-points, spin-polarised, cell with vacuum, 5 steps): 8.4 min on 32 vCPUs (Intel Xeon).", "Our DFT code, r²SCAN single point, 20 runs (spin-polarised): from 23 s (24 atoms, 108 k-points) to 48 min (144 atoms, 32 k-points, cell with vacuum) on 16 vCPUs, summing to 3.6 h.", "Our DFT code, r²SCAN single point, 2 runs (144 atoms, 32 k-points, spin-polarised, cell with vacuum): 10 to 16 min each on 32 vCPUs.", "Our DFT code, r²SCAN single point with band energies (144 atoms, 32 k-points, bands at 15 k-points, spin-polarised, cell with vacuum): 34 min on 16 vCPUs (Intel Xeon).", "Our DFT code, r²SCAN single point with band energies, 2 runs (24 atoms, bands at 1 k-point, spin-polarised): 16 s (18 k-points) and 31 s (64 k-points) on 4 vCPUs (AMD EPYC).", "Our DFT code, HSE06 single point (24 atoms, 18 k-points, spin-polarised): 2.6 min on 16 vCPUs (Intel Xeon).", "Our DFT code, HSE06 single point, with its SCF unconverged, 4 runs (spin-polarised, cell with vacuum): from 28 min (72 atoms, 9 k-points) to 68 min (96 atoms, 9 k-points) on 32 vCPUs (Intel Xeon), summing to 3.0 h.", "Our DFT code, HSE06 single point, out of memory, 3 runs (96 atoms, spin-polarised, cell with vacuum): from 61 s to 77 s (both of those: 6 k-points) on 16 vCPUs (Intel Xeon), summing to 3.5 min.", "Our DFT code, HSE06 single point, unfinished (72 atoms, 9 k-points, spin-polarised, cell with vacuum): 5.0 h on 32 vCPUs (Intel Xeon).", "Together these used 384 vCPU-hours.", "These runs were for 5 cuts of its faces together."]}}